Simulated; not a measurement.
{"formula": "CsTiI3", "space_group": "C2/c", "property": "dielectric response", "method": {"name": "r²SCAN+U+rVV10 (U = 1.4 eV on Ti) finite displacements for the vibrations and the Born charges, by forces and Berry phases, and PBEsol+U (U = 4 eV on Ti) perturbation theory for the electronic permittivity, at 0 K, in its magnetic order and averaged over that order's domains", "program": "dft", "known_error": "In our tests on magnetic insulators, nearly all with a U, PBEsol's electronic permittivity on its own structures was typically 17% above the measured one (17 crystals, whose mean errors ran from 5 to 40%), and in CrN, where it stood in as it does here, both permittivities were about 35% above those of one measured film."}, "notes": ["The indices and the reflectance, at normal incidence, hold well below the gap and above the vibrations, and the polarisability is by Clausius and Mossotti's relation. A single permittivity is a mean over directions, and the single index and the reflectance follow from the mean electronic permittivity. The principal indices are listed lowest first, and the birefringence is their spread.", "Tensors have x along a and y in the plane of a and b, and a Born tensor is that of the atom at its site's listed position, with a row for each direction of the field. An element's sites are numbered in the structure's order.", "The listed frequencies are harmonic, at Γ and transverse, with each degenerate set given once. Stability away from Γ wasn't calculated.", "The values leave out spin–orbit coupling.", "The remaining notes are on the crystal's structure and ground state.", "In our tests on five chlorides and bromides, the gap in r²SCAN with a U was up to 1.5 eV too narrow.", "r²SCAN+U+rVV10 can choose the wrong magnetic order, or give one to a crystal that really has none.", "With a U, an order of the d orbitals can distort a crystal far more than it really does."], "caution": "Some of these results are doubtful; see the notes after them.", "values": {"static_permittivity": 7.38, "electronic_permittivity": 3.91, "ionic_permittivity": 3.46, "refractive_index": 1.98, "principal_refractive_indices": [1.96, 1.965, 2.01], "birefringence": 0.05, "reflectance_below_the_gap": 0.108, "electronic_polarisability_Å3_per_formula_unit": 23.4, "static_permittivity_tensor": [[7.1, 0, -0.38], [0, 7.15, 0], [-0.38, 0, 7.87]], "electronic_permittivity_tensor": [[3.84, 0, -0.02], [0, 3.86, 0], [-0.02, 0, 4.04]], "born_charges_e": [{"site": "Cs", "mean": 1.43, "tensor": [[1.47, 0, 0.02], [0, 1.47, 0], [0.01, 0, 1.34]]}, {"site": "Ti", "mean": 1.73, "tensor": [[1.53, -0.01, -0.13], [-0.01, 1.55, -0.02], [-0.14, -0.08, 2.12]]}, {"site": "I1", "mean": -1.06, "tensor": [[-0.7, 0, 0.04], [0, -1.33, 0], [0, 0, -1.14]]}, {"site": "I2", "mean": -1.05, "tensor": [[-1.15, -0.3, 0.04], [-0.28, -0.84, 0], [0.07, 0.04, -1.16]]}], "infrared_active_frequencies_cm-1": [38, 44, 45, 50, 71, 71, 72, 72, 86, 169, 173, 178, 200, 202, 206], "permittivity_that_each_adds": [1.0, 0.93, 0.88, 0.0, 0.0, 0.0, 0.03, 0.02, 0.0, 0.0, 0.11, 0.23, 0.13, 0.13, 0.0], "other_optical_frequencies_cm-1": [20, 35, 36, 38, 62, 63, 67, 69, 94, 95, 99, 120], "highest_polar_longitudinal_frequency_cm-1": 213}, "structure": {"cell": {"a": 8.196, "b": 14.181, "c": 6.854, "beta": 90.82}, "sites": [["Cs", "4e", 0, 0.3337, 0.25], ["Ti", "4a", 0, 0, 0], ["I", "4e", 0, 0.833, 0.25], ["I", "8f", 0.2499, 0.4158, 0.744]], "relaxed_in": "r²SCAN+U+rVV10 (U = 1.4 eV on Ti)", "starting_structure": "a calculated one from the Materials Project"}, "ground_state": {"method": "r²SCAN+U+rVV10", "program": "dft", "energy_above_hull_meV_per_atom": 0, "magnetic_order": "antiferromagnetic"}, "notes_on_the_results": {"notes": ["Perturbation theory here doesn't take r²SCAN with spin, so the electronic permittivity is PBEsol+U's, on the same structure. HSE06 gave no electronic permittivity. One of its runs stopped before its end. So PBEsol stood in for HSE06, with a U of 4 eV on Ti. In our tests PBEsol+U's value was 8 to 34% above HSE06's in seven magnets, and 81% in one with a narrow gap, so it doesn't compare well with another crystal's in HSE06.", "Of the 3.46 that the ions add to the mean permittivity, 1.00 comes from the vibration at 38 cm⁻¹ (kinetic energy 76% Cs and 21% I), 0.93 from that at 44 cm⁻¹ (74% Cs and 22% I) and 0.88 from that at 45 cm⁻¹ (75% Cs and 22% I). The polar vibrations' mean frequency, weighted by what each adds and taken over inverse squares, is 46 cm⁻¹.", "The lowest optical vibration's kinetic energy is 100% I, and the highest one's 85% Ti and 15% I.", "The lowest vibration at Γ, at 20 cm⁻¹, is too near zero to tell whether the crystal would distort.", "The structure's symmetry forbids piezoelectricity.", "A comparison in PBEsol, with a U of 4 eV on Ti, without dispersion forces, on the crystal relaxed again, gave no result. One of its runs stopped before its end. That relaxation, and any run in PBEsol with phonons or Berry phases, count in this record's times, but not in its values.", "The remaining notes are on the crystal's structure and ground state.", "The crystal's relaxation began in space group P6_3/mmc with 10 atoms in the primitive cell, and didn't keep that symmetry."]}, "run_times": {"this_property": ["r²SCAN+U+rVV10 finite-difference Γ-point phonons with their ground state (20 atoms, 24 k-points, spin-polarised): 50 min on 16 vCPUs (Intel Xeon).", "r²SCAN+U+rVV10 single point with Berry-phase polarisation, 31 runs (20 atoms, 40 k-points, spin-polarised): 55 s to 4.7 min each on 16 vCPUs (Intel Xeon), summing to 86 min.", "HSE06 single point (20 atoms, 9 k-points, spin-polarised): 1.9 h on 16 vCPUs (Intel Xeon).", "HSE06 DFPT permittivity and Born charges with their ground state, unfinished (20 atoms, 9 k-points, spin-polarised): 10 h on 32 vCPUs (Intel Xeon).", "PBEsol+U single point, 3 runs (20 atoms, spin-polarised): from 14 s (18 k-points) to 36 s (48 k-points) on 16 vCPUs, summing to 74 s.", "PBEsol+U single point, 4 runs (20 atoms, 8 k-points, spin-polarised, light settings): 27 to 31 s each on 4 vCPUs (Intel Xeon), summing to 1.9 min.", "PBEsol+U search for the lowest filling of the orbitals, 3 runs (20 atoms, 4 k-points, spin-polarised, light settings): 30 s to 5.0 min each on 4 vCPUs, summing to 6.0 min.", "PBEsol+U single point with band energies, 4 runs (20 atoms, spin-polarised): from 25 s (48 k-points, bands at 29 k-points) to 96 s (60 k-points, bands at 59 k-points) on 16 vCPUs, summing to 4.0 min.", "PBEsol+U DFPT permittivity and Born charges with their ground state (20 atoms, 18 k-points, further k-points of its own for the field's response, spin-polarised): 6.9 min on 16 vCPUs (AMD EPYC).", "PBEsol+U relaxation, 2 runs (20 atoms, spin-polarised): 50 s (18 k-points, 7 steps) and 62 s (60 k-points, 2 steps) on 16 vCPUs (AMD EPYC).", "PBEsol+U DFPT Γ-point phonons, permittivity and Born charges with their ground state, unfinished (20 atoms, 18 k-points, spin-polarised): 84 min on 16 vCPUs (Intel Xeon).", "Together these used 414 vCPU-hours."]}}